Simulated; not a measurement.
{"formula": "MnInF3", "space_group": "Pm-3m", "property": "a calculation that gave no result", "of": {"calculation": "magnetocrystalline anisotropy", "settings": {"functional": "r2SCAN", "self-consistent": false}}, "method": {"name": "magnetocrystalline anisotropy, for the crystal as relaxed in r²SCAN+U (U = 1.7 eV on Mn)", "program": "dft"}, "notes": ["The remaining notes are on the crystal's structure and ground state.", "In our tests on five chlorides and bromides, the gap in r²SCAN with a U was up to 1.5 eV too narrow. We have tested no fluoride, whose gap may be several eV too narrow.", "r²SCAN+U can choose the wrong magnetic order, or give one to a crystal that really has none."], "caution": "The crystal's structure or ground state is in some doubt; see the notes after the results.", "structure": {"cell": {"a": 4.24}, "sites": [["Mn", "1a", 0, 0, 0], ["In", "1b", 0.5, 0.5, 0.5], ["F", "3d", 0.5, 0, 0]], "relaxed_in": "r²SCAN+U (U = 1.7 eV on Mn)", "starting_structure": "a calculated one from the Materials Project"}, "ground_state": {"method": "r²SCAN+U", "program": "dft", "energy_above_hull_meV_per_atom": 60, "magnetic_order": "antiferromagnetic"}, "notes_on_the_results": {"notes": ["It gave no orbital moments. Spin–orbit coupling is added to the collinear state by second variation. In r²SCAN the spin moments within atomic spheres are Mn ±4.22 μB. This calculation leaves out the U, so its moments and gap differ from the ground state's. Without spin–orbit coupling, and on a rough k-mesh, the gap is about 2.5 eV. The crystal and its order are cubic, so to second order in the coupling no direction is favoured. The fourth-order constant that is left isn't calculated. Orbital moments within atomic spheres are all under 0.002 μB. The finest k-mesh has 64 points, with 92 empty bands and a smearing of 0.05 eV.", "The remaining notes are on the crystal's structure and ground state.", "Another structure of this formula, one from the Materials Project in space group R3m, lies 7 meV per atom below the crystal."]}, "run_times": {"this_calculation": ["r²SCAN single point with force-theorem magnetic anisotropy (10 atoms, 4×4×4 k-mesh, spin-polarised): 20 s on 4 vCPUs (AMD EPYC)."]}}